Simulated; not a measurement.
{"formula": "AgAuSe", "space_group": "Cmcm", "property": "electric field gradients and quadrupole couplings", "method": {"name": "r²SCAN", "program": "dft", "known_error": "These runs use's own PAW data, which differ from the ground state's."}, "notes": ["The gradients are for atoms at rest. Vzz is the tensor's principal value of largest size. A coupling is the size of eQVzz/h, for the isotope's tabulated quadrupole moment Q (Stone, IAEA, INDC(NDS)-0833, 2021).", "Spin–orbit coupling is left out, which can move the gradients at and beside Au. In our tests it moved some heavy elements' by next to nothing, and Bi's in Bi₂Se₃ by over half.", "The remaining notes are on the crystal's structure and ground state.", "r²SCAN puts Cu's and Ag's filled d levels too high, so such a compound's gap is typically 0.6 to 1.1 eV too narrow, and can close."], "caution": "Some of these results are doubtful; see the notes after them.", "values": {"sites": {"Ag": {"Vzz_1e21_V_per_m2": 8.61, "asymmetry": 0.97}, "Au": {"Vzz_1e21_V_per_m2": -38.4, "asymmetry": 0.34, "Vzz_axis": "towards a neighbouring Se", "isotope": "197Au", "quadrupole_coupling_size_MHz": 508, "highest_NQR_line_MHz": 259}, "Se": {"Vzz_1e21_V_per_m2": -14.2, "asymmetry": 0.25}}}, "structure": {"cell": {"a": 4.632, "b": 8.324, "c": 7.41}, "sites": [["Ag", "4c", 0, 0.4753, 0.25], ["Au", "4a", 0, 0, 0], ["Se", "4c", 0, 0.8076, 0.25]], "relaxed_in": "r²SCAN", "starting_structure": "a calculated one from the Alexandria database"}, "ground_state": {"method": "r²SCAN", "program": "dft", "energy_above_hull_meV_per_atom": 22, "magnetic_order": "none"}, "notes_on_the_results": {"notes": ["By Löwdin's projections in the DFT code, Au's d orbitals hold 9.72 electrons, and dxy + dx²−y² − (dxz + dyz)/2 − dz² is +0.21, with z along the axis of Vzz. These counts move charge from anions to cations, so they compare only between sites with like neighbours, and to about 0.03 electron. A positive imbalance makes Vzz more positive, but uneven p orbitals, which aren't counted, often outweigh it.", "The gradient at Au is less sure than the known error says. Those of linear gold(I) were 11 to 38% too small, and those of square-planar gold(III) up to 1.9 mm/s off, most of all where the measured one is near zero.", "Where the asymmetry is near 1, Vzz's sign and axis say little.", "The remaining notes are on the crystal's structure and ground state.", "Another structure of this formula, one from Alexandria in space group C2/m, lies 15 meV per atom below the crystal."]}, "run_times": {"this_property": ["r²SCAN single point with electric field gradients (6 atoms, 320 k-points): 20 s on 4 vCPUs (Intel Xeon).", "r²SCAN single point (6 atoms, 320 k-points): 13 s on 4 vCPUs (AMD EPYC).", "Together these used 2.2 vCPU-minutes."]}}